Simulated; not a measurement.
{"formula": "C12H7FeNO3S3", "space_group": "P2_1", "property": "band gap", "method": {"name": "HSE06, without phonons or spin–orbit coupling, but for the values that name the coupling", "program": "dft", "known_error": ""}, "notes": ["If this gap lies between the filled and the empty d levels of Fe, HSE06 may overstate it, since in pyrite it sets such levels over 1 eV farther apart than GW does (Zhang and Jiang, 2021, Front. Chem. 9, 747972).", "Coordinates of k are in the reciprocal axes of the conventional cell."], "caution": "The crystal's structure or ground state is in some doubt; see the notes after the results.", "structure": {"cell": {"a": 9.055, "b": 7.079, "c": 10.637, "beta": 96.07}, "sites": [["N", "2a", 0.0863, -0.0055, 0.37], ["H", "2a", 0.1121, 0.004, 0.8644], ["H", "2a", 0.1293, 0.5037, 0.2676], ["H", "2a", 0.2212, 0.3612, 0.053], ["H", "2a", 0.2155, 0.6132, 0.0565], ["H", "2a", 0.3476, 1.0038, 0.7656], ["H", "2a", 0.3464, 0.0021, 0.5347], ["H", "2a", 0.3901, 0.4935, 0.0725], ["Fe", "2a", 0.2335, 0.9917, 0.2484], ["C", "2a", 0.0266, 0.4992, 0.4416], ["C", "2a", 0.0263, 0.5014, 0.3107], ["C", "2a", 0.0595, 0.4955, 0.6722], ["C", "2a", 0.1036, 0.4937, 0.8024], ["C", "2a", 0.1097, 0.0023, 0.7625], ["C", "2a", 0.1069, 0.9978, 0.5009], ["C", "2a", 0.2427, 1.0021, 0.7064], ["C", "2a", 0.2427, 0.0004, 0.5765], ["C", "2a", 0.2765, 0.4905, 0.0276], ["C", "2a", 0.3299, 0.1951, 0.3054], ["C", "2a", 0.3472, 0.8174, 0.3281], ["C", "2a", 0.3286, -0.023, 0.1145], ["O", "2a", 0.4029, 0.3217, 0.3401], ["O", "2a", 0.3818, -0.0323, 0.0209], ["O", "2a", 0.4316, 0.714, 0.3785], ["S", "2a", 0.0382, 0.9884, 0.1073], ["S", "2a", 0.179, 0.4986, 0.5549], ["S", "2a", 0.2896, 0.4971, 0.8601]], "relaxed_in": "r²SCAN+rVV10", "starting_structure": "a measured one from the Crystallography Open Database"}, "values": {"band_gap_eV": 1.49, "gap_type": "indirect", "valence_top_at": "zone-boundary point k = (0.5, 0, 0)", "conduction_bottom_at": "zone-boundary point k = (0.5, 0, −0.5)", "least_direct_gap_eV": 1.55, "least_direct_gap_at": "zone-boundary point k = (0.5, 0, −0.5)", "band_gap_with_spin_orbit_eV": 1.49}, "ground_state": {"method": "r²SCAN+rVV10", "program": "dft", "energy_above_hull_meV_per_atom": 288, "band_gap_eV": 1.04, "magnetic_order": "none"}, "notes_on_the_results": {"notes": ["At their nearest, the two edges' k-points lie 0.30 Å⁻¹ apart.", "Spin–orbit coupling doesn't change the gap in r²SCAN on this structure, and so is taken not to change HSE06's.", "The remaining notes are on the crystal's structure and ground state.", "The crystal's relaxation moved far from the starting structure.", "Its volume ends 7% smaller than in the measured structure from which it began. The calculation leaves out thermal and zero-point expansion."]}, "run_times": {"this_property": ["HSE06 single point with band energies (54 atoms, 18 k-points, bands at 6 k-points): 37 s on 32 vCPUs (AMD EPYC).", "r²SCAN single point, 2 runs (54 atoms): 12 s (18 k-points) and 30 s (60 k-points) on 16 vCPUs.", "r²SCAN single point with band energies, 3 runs (54 atoms, 18 k-points): from 38 s (bands at 20 k-points) to 50 s (bands at 44 k-points) on 16 vCPUs (Intel Xeon), summing to 2.2 min.", "r²SCAN+SOC single point with band energies (54 atoms, 18 k-points, with a search for the band edges over many further k-points): 6.0 min on 16 vCPUs (Intel Xeon).", "Together these used 2.7 vCPU-hours.", "Of these, the runs added for a study of the band edges with spin–orbit coupling (methods run: r²SCAN, r²SCAN+SOC) used 2.4 vCPU-hours.", "A calculation may also rest on runs that weren't added for it."]}}